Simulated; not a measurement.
{"title": "A matched pair for the selective deposition of Mo: MoOCl₄, with no inhibitor, on Mo(110) and on chlorinated HfO₂", "precursor": "MoOCl₄ [tetrachlorooxomolybdenum]", "co-reactant": "H₂ [hydrogen]", "series": ["Selective deposition: each precursor, with no inhibitor, on two surfaces. The first is bare Mo(110), and the second is chlorinated monoclinic HfO₂(-111), with 2.3 terminal Cl and 6.9 bridging Cl per nm²", "Selective deposition: MoOCl₄ [tetrachlorooxomolybdenum], with no inhibitor, on two surfaces. The first is bare Mo(110), and the second is each member in turn"], "method": "Plane-wave PAW DFT, on periodic slabs. Learned potentials quenched any glass and proposed the poses and paths, and r²SCAN+rVV10 refined the lowest, so it gives the structures, bond lengths and charges. The other functionals' energies are single points on those structures, with hybrids only where the slab has a gap. A lower pose or path may exist, and only a few sorts of first reaction were searched.", "known_errors": "Such calculations failed our test of whether they predict a measured selectivity. A kinetic rule, which we fixed beforehand, turned their energies into a call of growth on one surface, on the other, or with no selectivity. It was right for 22 of 50 published cases (44%), where always saying “no selectivity” is right for 25. Of the 25 selective cases it got 6 and had 3 backwards, and it called 9 of the other 25 selective. Where all the functionals agreed it was right for 19 of 38. On 24 further cases it got 11, as does that same guess. This tests the slabs, the energies and that rule together, and says nothing of any one energy's accuracy. The simpler comparisons of rates that are given here weren't tested themselves, and neither they nor the methods' agreement should be read as a forecast of whether or where a film grows. Each surface is one small, ideal patch, which is taken to stay as it is. A rate is that of the most reactive site that was found, however scarce, so a face with few such sites can seem as reactive as one with many. Steps, grain boundaries, dirt, later reactions, the precursor's decomposition in the gas and the growth of nuclei are left out, so a ratio of first steps' rates isn't a film's selectivity. This method's transition states missed our check against measurements: r²SCAN+rVV10 put 18 of 19, mostly of small molecules on silicon and metals, lower against the gas than experiments do, and was off by 0.38 eV on average (76% of their mean size, or 3.7 decades in a rate at 250 °C), and rev-vdW-DF2 by 0.30 eV (59%). A second check judged r²SCAN+rVV10's mean errors by pass marks that we fixed beforehand. Its measurements are mostly of small molecules, and its desorptions mostly of weakly bound ones, near 200 K. The 55 free-energy barriers to desorption from metals were 22% off, mostly too high, which passes, but is no better than guessing one value for all (rev-vdW-DF2 was 30% off, mostly too low, and misses). Without Au and Ag r²SCAN+rVV10's error is 32%, which would miss. The 31 on bare oxides and graphite were 18% off, which passes (rev-vdW-DF2 was 29% off, and misses). The 20 prefactors of desorption were 1.5 decades off, mostly too high, which only just passes, but is no better than guessing one value for all. The 16 free-energy barriers to a first reaction on metals were 26% off, mostly too low, which misses (rev-vdW-DF2 was 26% off, mostly too low, and misses). The 14 free-energy barriers to a layer's decomposition on metals were 51% off, mostly too high, which misses, and is no better than guessing one value for all (rev-vdW-DF2 was 50% off, and misses). The worst was four times too high, in a perfect layer that left its fragments no free site, and 3 more layers gave no value. The 10 chances that a precursor reacts at a collision were 4.2 decades off, too high in 8, which misses, and is no better than guessing one value for all (rev-vdW-DF2 was 4.0 decades off, too high in 8, and misses). About half of those references are our estimates from the dose that saturates a face, whereas the calculation is for its best site. The 12 chances that H₂ or CH₄ reacts at a collision with a metal were 1.6 decades off, too high in 12, which passes (rev-vdW-DF2 was 1.0 decades off, too high in 10, and passes). The 43 full layers' densities were 27% off, which misses. On metals the outcome was right for 42 of 43 molecules that react on heating, and 18 of 27 that leave whole, which misses. Another 5 of its slowest cases hadn't ended. No rate was checked for a precursor of Mo, Ru or Hf, on a native oxide, or for any precursor on a layer.", "definitions": "Energies are electronic ones, in eV, with no zero-point term. A binding energy, a top and a reaction energy count from the surface and the molecule apart, and are negative where they lie lower. A reaction's top is its highest saddle, or what stands in for one, and its products may lie higher still. Its barrier is that top above the whole molecule's bound state, as it's given. No barrier was searched between that state and the gas or a path's start, so the desorption barrier is taken as the binding's size. A reaction's values are those of the site where its path was followed, and its product may lie lower at another. A table of the fastest reaction's rates takes each method's own fastest at each temperature. A star marks what is bound to the surface, and ·H a molecule or ligand that has taken up a hydrogen.", "rates": {"about": "Rates are by transition-state theory, from each named method's energies on r²SCAN+rVV10's structures, with a value for each temperature. The spread is the range of the methods' logarithms. rev-vdW-DF2 and optB88-vdW are close kin, so their agreement shows little. Gases are ideal, with their translation, rigid rotation, symmetry number and spin. Calculated vibrations are r²SCAN+rVV10's harmonic ones, of the whole molecule and of the surface's light atoms that it engages. A small imaginary one counts as real, and any under 50 cm⁻¹ is raised to that. Estimated vibrations come from a rule of ours, which turns a gas's rigid motions into soft vibrations and is fitted to calculated ones, so their prefactors are only typical ones. On 919 calculated states, most of them outside that fit, it misses the free energy's thermal part by 12% on average (about 13-fold in a rate at 280 °C), and by far more with bulky ligands, so it's shifted to match a like calculated state where there is one. Every site is taken to cover 0.2 nm², to match the calculated one, to ignore its neighbours and to trap each molecule that strikes it while it's empty. Desorption follows from that by detailed balance. “At once” marks a constant over kT/h, about 10¹³ s⁻¹, where this theory fails and no spread is given. A reaction's rate is how fast an unreacted site is converted for good, if that were its only reaction. A product can fall back until its by-product leaves, or until a further step uses it up, which is assumed to take a second. Only the time that a site spends unreacted is counted, so a rate can exceed that step's. An H atom that splits off an arriving molecule on a metal is assumed not to return. The rate includes the wait for a molecule, so it can't exceed the collisions, and methods that all reach that limit may still differ on the barrier. Tunnelling, other conformers and a weakly bound molecule's free gliding are left out, so the spread isn't the whole error. These are single steps on an ideal face, and not rates of growth.", "celsius": [250, 400, 550], "pressures_Pa": {"precursor": 10, "co-reactant": 100}}, "surfaces": {"Mo(110)": {"is": "bare Mo(110)", "work_function_eV": {"r²SCAN+rVV10": 4.74}}, "chlorinated HfO₂": {"is": "chlorinated monoclinic HfO₂(-111), with 2.3 terminal Cl and 6.9 bridging Cl per nm²", "note": "Its Cl are crowded, as close as about 3 Å, so taking one off also releases strain.", "slab's_band_edges_from_the_vacuum_eV": {"r²SCAN+rVV10": {"highest_filled": -7.85, "lowest_empty": -4.2}, "HSE06-D3(BJ)": {"highest_filled": -8.45, "lowest_empty": -3.81}}}}, "precursor_on_the_clean_surfaces": {"Mo(110)": {"cell": "1.12 nm², 64 atoms before the gas, 3×3 k-points and 540 eV", "doubts": ["Some of these results are doubtful; see the notes after them."], "whole_molecule": "No adsorbed state in which it stays whole is given.", "fastest_reaction_by_r²SCAN+rVV10_at_400_C": {"equation": "MoOCl₄ → MoOCl₃* + Cl*", "doubts": ["Some of these results are doubtful; see the notes after them."], "sort": "scission of its Mo–Cl bond", "bader_charge_of_the_gas's_atoms_at_its_end_e": -2.13, "reaction_energy_eV": {"r²SCAN+rVV10": -7.1, "rev-vdW-DF2": -6.48, "optB88-vdW": -6.42, "spread": "0.68 eV (10%)"}, "vibrations": "calculated", "notes_on_the_results": {"doubts": ["No barrier was found on the path to its product, so its rate is an upper limit."]}}, "log10_rate_of_the_fastest_reaction_per_site_per_second": {"r²SCAN+rVV10": [4.2, 4.1, 4.1], "rev-vdW-DF2": [4.2, 4.1, 4.1], "optB88-vdW": [4.2, 4.1, 4.1], "spread": [0.0, 0.0, 0.0]}, "other_reactions": [{"equation": "MoOCl₄ → MoCl₄* + O*", "doubts": ["Some of these results are doubtful; see the notes after them."], "r²SCAN+rVV10": {"top_eV": -6.28, "reaction_energy_eV": -8.04}, "notes_on_the_results": {"doubts": ["Its saddle is DFT's version of a proposed path's top, and wasn't joined to the reactants and the product, so a higher one may lie on the way.", "Its reaction energy is that of a lower form of the product, to which no way was calculated."]}}], "notes_on_the_results": {"doubts": ["No bound state of the whole molecule was found.", "The search for poses also met a reacted state (MoOCl₄ → MoOCl* + Cl* + Cl* + Cl*) at about -8.4 eV in r²SCAN+rVV10, below the bound molecule and every product on the surface that is given. No path to it is given, so the molecule may be held more firmly than these values and rates suggest."]}}, "chlorinated HfO₂": {"cell": "1.31 nm², 120 atoms before the gas, 1×1 k-points and 540 eV", "whole_molecule": {"held_by": "no bond or hydrogen bond, going by distances", "shortest_distances_Å": {"its Mo to the face's Cl": 3.11}, "bader_charge_of_the_bound_molecule_e": -0.02, "binding_energy_eV": {"r²SCAN+rVV10": -0.62, "rev-vdW-DF2": -0.52, "optB88-vdW": -0.71, "HSE06-D3(BJ)": -0.84, "ωB97M-V": -0.71, "spread": "0.32 eV (52%)"}, "vibrations": "calculated", "desorption": {"log10_prefactor_per_second_at_400_C": 16.6, "log10_rate_constant_per_second": {"r²SCAN+rVV10": [12.0, 13.0, "at once"], "rev-vdW-DF2": [12.9, "at once", "at once"], "optB88-vdW": [11.1, 12.3, 13.1], "HSE06-D3(BJ)": [9.8, 11.3, 12.3], "ωB97M-V": [11.0, 12.3, 13.1], "spread": [3.1, null, null]}}}, "fastest_reaction_by_r²SCAN+rVV10_at_400_C": {"equation": "Cl* + MoOCl₄ → MoOCl₅*, bound by one of its O in the place of that Cl", "doubts": ["Some of these results are doubtful; see the notes after them."], "sort": "insertion of its Mo=O into the face's bond to Cl", "lengths_at_its_top_Å": {"Cl–Hf, parting": 2.71, "Mo–Cl, forming": 2.62, "O–Hf, forming": 2.75}, "bader_charge_of_the_gas's_atoms_at_its_end_e": -0.34, "barrier_eV": {"r²SCAN+rVV10": 0.9, "rev-vdW-DF2": 0.89, "optB88-vdW": 0.89, "HSE06-D3(BJ)": 0.92, "ωB97M-V": 1.05, "spread": "0.16 eV (18%)"}, "top_eV": {"r²SCAN+rVV10": 0.28, "rev-vdW-DF2": 0.37, "optB88-vdW": 0.18, "HSE06-D3(BJ)": 0.08, "ωB97M-V": 0.34, "spread": "0.29 eV (104%)"}, "reaction_energy_eV": {"r²SCAN+rVV10": -0.03, "rev-vdW-DF2": -0.01, "optB88-vdW": -0.22, "HSE06-D3(BJ)": -0.17, "ωB97M-V": 0.27, "spread": "0.49 eV"}, "vibrations": "calculated", "log10_prefactor_per_second_at_400_C": 11.4, "notes_on_the_results": {"doubts": ["By r²SCAN+rVV10 at 400 °C its product mostly falls back, so its rate rests on the assumed further step, and would be higher if that is quicker."]}}, "log10_rate_of_the_fastest_reaction_per_site_per_second": {"r²SCAN+rVV10": [-14.1, -13.9, -13.8], "rev-vdW-DF2": [-14.3, -14.1, -14.0], "optB88-vdW": [-12.2, -12.5, -12.6], "HSE06-D3(BJ)": [-12.7, -12.9, -13.0], "ωB97M-V": [-16.9, -16.1, -15.6], "spread": [4.7, 3.6, 3.0]}}}, "co_reactant_on_the_clean_surface": {"Mo(110)": {"cell": "1.12 nm², 64 atoms before the gas, 3×3 k-points and 510 eV", "whole_molecule": {"held_by": "2 bonds between its H and the face's Mo", "shortest_distances_Å": {"its H to the face's Mo": 1.88}, "its_most_stretched_bond": "H–H, by 17%", "bader_charge_of_the_bound_molecule_e": -0.17, "binding_energy_eV": {"r²SCAN+rVV10": -0.5, "rev-vdW-DF2": -0.4, "optB88-vdW": -0.35, "spread": "0.15 eV (30%)"}, "vibrations": "calculated", "desorption": {"log10_prefactor_per_second_at_400_C": 14.4, "log10_rate_constant_per_second": {"r²SCAN+rVV10": [10.2, 11.2, 11.7], "rev-vdW-DF2": [11.1, 11.9, 12.3], "optB88-vdW": [11.6, 12.3, 12.6], "spread": [1.4, 1.1, 0.9]}}}, "fastest_reaction_by_r²SCAN+rVV10_at_400_C": {"equation": "H₂ → H* + H*", "doubts": ["Some of these results are doubtful; see the notes after them."], "sort": "scission of its H–H bond", "lengths_at_its_top_Å": {"H–H, parting": 1.06}, "bader_charge_of_the_gas's_atoms_at_its_end_e": -0.98, "barrier_eV": {"r²SCAN+rVV10": 0.05, "rev-vdW-DF2": 0.07, "optB88-vdW": 0.08, "spread": "0.03 eV"}, "top_eV": {"r²SCAN+rVV10": -0.45, "rev-vdW-DF2": -0.34, "optB88-vdW": -0.27, "spread": "0.18 eV (40%)"}, "reaction_energy_eV": {"r²SCAN+rVV10": -1.62, "rev-vdW-DF2": -1.41, "optB88-vdW": -1.33, "spread": "0.29 eV (18%)"}, "vibrations": "calculated", "log10_prefactor_per_second_at_400_C": 13.0, "notes_on_the_results": {"doubts": ["By r²SCAN+rVV10 at 400 °C its H could return within a second, so its rate holds only if that H is carried off."]}}, "log10_rate_of_the_fastest_reaction_per_site_per_second": {"r²SCAN+rVV10": [6.2, 6.2, 6.1], "rev-vdW-DF2": [6.2, 6.1, 6.0], "optB88-vdW": [6.2, 6.0, 5.9], "spread": [0.0, 0.2, 0.2]}}}, "comparison": {"about": "These are calculated steps on ideal slabs, and no forecast of whether or where a film grows, even where the methods agree. A rule that we built on such steps called 22 of 50 published cases of selective deposition rightly (44%), where always saying “no selectivity” gets 25. What follows comes from the same states as the rates above. The precursor's uptake is how often an empty site gains it for at least a second. Where the bound molecule stays that long, every collision is assumed to count, less any that a calculated saddle before that state turns back. Otherwise it's the collisions times the chance of its likeliest reaction that leaves its central atom there. It has a range where a product can fall back or carry that atom off, or where the whole molecule, if it ignored its neighbours, would fill most sites but leaves within a second, as the further step that uses that state up takes a second or no time. Where r²SCAN+rVV10 has a by-product leave within that second, its calculated exit is the further step, and gives no range.", "log10_of_the_precursor's_uptake_on_Mo(110)_over_that_on_chlorinated HfO₂": {"r²SCAN+rVV10": ["9.2 to 18.2", "8.3 to 18.0", "7.7 to 17.9"], "rev-vdW-DF2": ["10.0 to 18.5", "8.9 to 18.2", "8.2 to 18.0"], "optB88-vdW": ["8.2 to 16.4", "7.6 to 16.6", "7.1 to 16.7"], "spread": [2.1, 1.6, 1.3]}, "at_400_C": "By r²SCAN+rVV10, on Mo(110) the precursor is taken up by reacting (MoOCl₄ → MoOCl₃* + Cl*), at about 10^4 s⁻¹. On Mo(110) DFT didn't search for a barrier on the way to that path's start, so the rate may be too high. On chlorinated HfO₂ the precursor is taken up by reacting (Cl* + MoOCl₄ → MoOCl₅*, bound by one of its O in the place of that Cl), at under 10^-10 s⁻¹, or at about 10^-4 s⁻¹ if that product, which can fall back, is used up at once. Its calculated uptake is at least tenfold faster on Mo(110) by all 3 methods."}, "run_times": {"about": "Measured hours of all the calculations that this pair draws on, most of which other records share. A card is a GPU.", "programs": ["dft", "dft", "PET-MAD-S 1.6.0", "simple-dftd3 1.7"], "r²SCAN+rVV10": {"core_hours": 335.63, "card_hours": 0.03}, "rev-vdW-DF2": {"core_hours": 15.33}, "optB88-vdW": {"core_hours": 15.72}, "HSE06-D3(BJ)": {"core_hours": 17.12}, "ωB97M-V": {"core_hours": 62.68}, "searches, and other runs": {"core_hours": 58.28, "card_hours": 0.03}}}